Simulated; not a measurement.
{"formula": "Cs6H2Br3Cl", "space_group": "C2/m", "property": "effective masses", "method": {"name": "r²SCAN+rVV10 without spin–orbit coupling or phonons, as the bare bands' conductivity masses, averaged over each edge's carriers at 300 K", "program": "The DFT code and BoltzTraP2 26.3.1", "known_error": "We have no test on bands as narrow as its holes', whose masses depend strongly on the functional, and whose real carriers often hop as small polarons, while in our tests the electrons' masses of 12 semiconductors were 8% off HSE06's."}, "notes": ["A carrier's mass is the harmonic mean over directions.", "The distance to the next band is the least at one k-point, among the states within 0.1 eV of the edge.", "A density-of-states mass gives the effective density of states at 300 K, and can lie under the conductivity mass where a band isn't parabolic.", "Coordinates of k are in the reciprocal axes of the conventional cell.", "The remaining notes are on the crystal's structure and ground state.", "The gap in r²SCAN+rVV10 is typically 20 to 30% too narrow, by our tests."], "structure": {"cell": {"a": 8.432, "b": 14.582, "c": 8.473, "beta": 109.44}, "sites": [["Cs", "4i", 0.2253, 0, 0.2192], ["Cs", "8j", 0.2481, 0.3262, 0.2244], ["H", "4g", 0, 0.1682, 0], ["Br", "2c", 0, 0, 0.5], ["Br", "4h", 0, 0.3397, 0.5], ["Cl", "2b", 0, 0.5, 0]], "relaxed_in": "r²SCAN+rVV10", "starting_structure": "a calculated one from the Alexandria database"}, "values": {"electron_mass_mₑ": 0.8, "electron_masses_by_direction_mₑ": {"at 2° from the normal to the ab plane": 1.1, "across that direction": 0.7}, "electron_density_of_states_mass_mₑ": 0.98, "effective_density_of_conduction_states_at_300_K_per_cm3": 2.5e+19, "conduction_bottom_at": "zone-boundary point k = (0, 0, 0.5)", "distance_to_the_next_conduction_band_eV": 0.33, "hole_mass_mₑ": 16, "hole_masses_by_direction_mₑ": {"at 7° from a": 11, "along b": 15, "at 7° from the normal to the ab plane": 44}, "hole_density_of_states_mass_mₑ": 12, "effective_density_of_valence_states_at_300_K_per_cm3": 1e+21, "valence_top_at": "near k = (0.14, 0, −0.25)", "distance_to_the_next_valence_band_eV": 0.0}, "ground_state": {"method": "r²SCAN+rVV10", "program": "dft", "energy_above_hull_meV_per_atom": 44, "magnetic_order": "none"}, "notes_on_the_results": {"notes": ["The valence band comes within 0.02 eV of its top at the zone-boundary point k = (0, 0, 0.5) too."]}, "run_times": {"this_property": ["r²SCAN+rVV10 single point with band energies, 6 runs (12 atoms, 3×3×3 k-mesh): from 9 s (bands at 32 k-points) to 37 s (bands at 320 k-points) on 16 vCPUs (Intel Xeon), summing to 2.3 min.", "r²SCAN+rVV10 single point with band energies (12 atoms, 3×3×3 k-mesh, bands at 1 k-point): 12 s on 4 vCPUs (Intel Xeon).", "BoltzTraP2, band interpolation and Boltzmann transport (12 atoms, 5 bands, 561 irreducible k-points): 11 s on 4 vCPUs (Intel Xeon).", "Together these used 38 vCPU-minutes."]}}